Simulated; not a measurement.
{"formula": "Ti10GeSb6", "space_group": "P-31m", "property": "orbital make-up of the electronic states", "method": {"name": "r²SCAN, with Löwdin's projections of the states", "program": "our DFT code", "known_error": "In our tests on 61 crystals, our DFT code and VASP agreed within 0.05 eV on a centre and 1 point on a share nine times in ten, but another choice of orbitals often changes a share by 10 to 60% of itself, and typically moves a centre by 0.1 eV, or by 0.3 for an early metal's d and 0.7 for a metal's p."}, "notes": ["Our DFT code projects the states on free atoms' orbitals, made orthogonal by Löwdin's method, and our own script averages over energy, so counts and shares are approximate.", "A shell's centre is the mean energy of the middle 80% of its filled states, over all its element's atoms, and its marks are the means around their 10% and 90% points. Its count includes its share of the bonds, so a formally empty shell has one too.", "Energies are from the Fermi level, and states are counted down to −17 eV. A shell may have gaps between its marks, so its centre is a mean and needn't be a level. Weight in a distant band can pull a mark far out, and the centre too.", "Densities of states are of both spins, and are converged to about 5%, except beside narrow peaks and in dips. Those at the Fermi level are averaged over about 0.1 eV, so beside a steep edge they take in its tail.", "The rest of the states lies in shells that aren't named, such as most elements' outer s, or in no orbital, as between the atoms. Most metals' empty p shells aren't projected on, so their neighbours' counts and shares take in part of that weight.", "These states are calculated without spin–orbit coupling, which would split Sb 5p."], "structure": {"cell": {"a": 8.095, "c": 5.494}, "sites": [["Ti", "2c", "1/3", "2/3", 0], ["Ti", "2d", "1/3", "2/3", 0.5], ["Ti", "6k", 0.2581, 0, 0.2635], ["Ge", "1a", 0, 0, 0], ["Sb", "6k", 0.3884, 0, 0.7503]], "relaxed_in": "r²SCAN", "starting_structure": "a calculated one from the Alexandria database"}, "values": {"filled_shells": {"Ti 3d": {"electrons_per_atom": 3.1, "centre_eV": -1.75, "lower_mark_eV": -5.1, "upper_mark_eV": -0.3}, "Ge 4s": {"electrons_per_atom": 1.4, "centre_eV": -9.11, "lower_mark_eV": -10.6, "upper_mark_eV": -6.1}, "Ge 4p": {"electrons_per_atom": 3.1, "centre_eV": -3.08, "lower_mark_eV": -6.1, "upper_mark_eV": -1.3}, "Sb 5s": {"electrons_per_atom": 1.5, "centre_eV": -10.63, "lower_mark_eV": -11.9, "upper_mark_eV": -7.5}, "Sb 5p": {"electrons_per_atom": 3.7, "centre_eV": -4.09, "lower_mark_eV": -6.2, "upper_mark_eV": -2.2}}, "states_at_the_fermi_level_per_eV_per_atom": 0.69, "mean_states_per_eV_per_atom_in_ranges_from_the_fermi_level": {"−1.5 to 0 eV": 0.75, "−0.3 to 0 eV": 0.66, "0 to 0.3 eV": 0.63, "0 to 1.5 eV": 1.06}, "shares_at_the_fermi_level_percent": {"Ti 3d": 89, "Sb 5p": 4, "the rest": 6}, "states_at_the_fermi_level_per_eV_per_atom_of_its_element": {"Ti 3d": 1.05, "Ge 4s": 0.01, "Ge 4p": 0.046, "Sb 5s": 0.006, "Sb 5p": 0.074}}, "ground_state": {"method": "r²SCAN", "program": "our DFT code", "energy_above_hull_meV_per_atom": 0, "magnetic_order": "none"}, "notes_on_the_results": {"notes": ["Within 1.5 eV of the Fermi level the density of states, per eV and atom and averaged over about 0.1 eV, is highest (1.77) at +1.05 eV. Within 1.5 eV of the Fermi level it is lowest (0.55) at the lower end of that range."]}, "run_times": {"this_property": ["Our DFT code, r²SCAN single point with density of states (17 atoms, 175 k-points, 1,200-point k-mesh for the density of states): 28 s on 16 vCPUs (AMD EPYC)."]}}